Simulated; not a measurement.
{"formula": "PtCu5Au6", "space_group": "Immm", "property": "orbital make-up of the electronic states", "method": {"name": "r²SCAN, with Löwdin's projections of the states", "program": "our DFT code", "known_error": "In our tests on 61 crystals, our DFT code and VASP agreed within 0.05 eV on a centre and 1 point on a share nine times in ten, but another choice of orbitals often changes a share by 10 to 60% of itself, and typically moves a centre by 0.1 eV, or by 0.3 for an early metal's d and 0.7 for a metal's p."}, "notes": ["Our DFT code projects the states on free atoms' orbitals, made orthogonal by Löwdin's method, and our own script averages over energy, so counts and shares are approximate.", "A shell's centre is the mean energy of the middle 80% of its filled states, over all its element's atoms, and its marks are the means around their 10% and 90% points. Its count includes its share of the bonds, so a formally empty shell has one too.", "Energies are from the Fermi level, and states are counted down to −12 eV. A shell may have gaps between its marks, so its centre is a mean and needn't be a level. Weight in a distant band can pull a mark far out, and the centre too.", "Densities of states are of both spins, and are converged to about 5%, except beside narrow peaks and in dips. Those at the Fermi level are averaged over about 0.1 eV, so beside a steep edge they take in its tail.", "These states are calculated without spin–orbit coupling, which would split Au 5d and Pt 5d."], "caution": "Some of these results are doubtful; see the notes after them.", "values": {"filled_shells": {"Pt 5d": {"electrons_per_atom": 9.3, "centre_eV": -2.68, "lower_mark_eV": -5.8, "upper_mark_eV": -1.0}, "Cu 3d": {"electrons_per_atom": 9.8, "centre_eV": -2.44, "lower_mark_eV": -4.4, "upper_mark_eV": -1.6}, "Au 5d": {"electrons_per_atom": 9.7, "centre_eV": -4.73, "lower_mark_eV": -6.5, "upper_mark_eV": -2.1}}, "states_at_the_fermi_level_per_eV_per_atom": 0.29, "mean_states_per_eV_per_atom_in_ranges_from_the_fermi_level": {"−1.5 to 0 eV": 0.61, "−0.3 to 0 eV": 0.3, "0 to 0.3 eV": 0.27, "0 to 1.5 eV": 0.27}, "shares_at_the_fermi_level_percent": {"Au 5d": 17, "Cu 3d": 15, "Pt 5d": 9, "the rest": 59}, "states_at_the_fermi_level_per_eV_per_atom_of_its_element": {"Pt 5d": 0.31, "Cu 3d": 0.1, "Au 5d": 0.095}}, "structure": {"cell": {"a": 4.061, "b": 7.302, "c": 12.037}, "sites": [["Pt", "2a", 0, 0, 0], ["Cu", "2d", 0.5, 0, 0.5], ["Cu", "4i", 0, 0, 0.3269], ["Cu", "4j", 0.5, 0, 0.159], ["Au", "4h", 0, 0.2325, 0.5], ["Au", "8l", 0, 0.2616, 0.1693]], "relaxed_in": "r²SCAN", "starting_structure": "a calculated one from the Alexandria database"}, "ground_state": {"method": "r²SCAN", "program": "our DFT code", "energy_above_hull_meV_per_atom": 28, "magnetic_order": "none"}, "notes_on_the_results": {"notes": ["Within 1.5 eV of the Fermi level the density of states, per eV and atom and averaged over about 0.1 eV, is highest (1.48) at the lower end of that range. Within 1.5 eV of the Fermi level it is lowest (0.25) at the upper end of that range.", "The rest of the states lies in shells that aren't named, such as most elements' outer s, or in no orbital, as between the atoms. At the Fermi level it is so large that the named shells are a poor description. Most metals' empty p shells aren't projected on, so their neighbours' counts and shares take in part of that weight."]}, "run_times": {"this_property": ["Our DFT code, r²SCAN single point with density of states (12 atoms, 9×9×9 k-mesh, 17×17×17 k-mesh for the density of states): 84 s on 16 vCPUs (AMD EPYC)."]}}